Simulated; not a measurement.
{"material": "amorphous SiO₂/largely crystalline HfO₂ with an oxide layer of 50% Mg and 50% Zr", "family": "dipole layers between amorphous silica and largely crystalline hafnia", "design": {"dopant": "Zr", "codopant": "Mg", "share": 50}, "added_cations_1e14_per_cm2": {"Mg": 3.63, "Zr": 3.63}, "method": "Learned potentials made this structure. NEP89 quenched the two films, and PET-MAD relaxed them, and then, with every mass set to 25 u, melted the middle of the stack at 5000 K, held it at 3200 K for 4.5 ps, cooled it to 1400 K in 9 ps and then to 100 K, and relaxed it. r²SCAN in our DFT code at 500 eV (PAW, Γ point, dipole correction) then relaxed it for up to 12 steps, towards 0.12 eV/Å. Atoms tagged 0 stayed where the potentials put them, and those tagged 2 moved as one body. The undoped stacks' and crystalline oxides' values were calculated beforehand in our DFT code, with the same PAW files. A threshold shift is the vacuum step of a blank, which is the same stack with a layer of HfO₂, less this stack's.", "check_against_measurements": {"summary": "This method missed its check against measured shifts twice. At first, against the stack with no layer, only three of La, Al, Y, Mg and Sc had the right sign, where four were asked. The blank was brought in after that, and Ti, Ta, Sr and three lanthanides were tried, the last with Y standing in for them in the melt. Differences between layers were then 0.32 V off (root mean square), where 0.25 was allowed and predicting no change gives 0.44. Against the blank, ten of the 11 shifts were too negative, and two of the three measured as positive weren't reproduced. The most negative shift was about twice the largest reported for it, and for the four new elements with negative measured shifts, differences were no better than predicting none. So the check supports a large change's direction, and not its size. Most measured doses are unknown, and two values are inferred from abstracts. The other elements, and the gap, thickness and energy, are unchecked.", "properties": {"threshold shift": {"bar": "missed, with differences between layers 0.32 V off, where 0.25 was allowed and predicting no change gives 0.44, and two of three measured positive shifts not reproduced", "least_change_taken_as_resolved": "0.75 V"}}}, "limits": "There is no silicon channel, gate metal or fixed charge, and the layer was put at the interface by hand. The potentials have no explicit long-range electrostatics. PET-MAD's energies favour large dipoles more than r²SCAN's do, so it probably exaggerates differences between layers. The slab's free faces can set its gap. The melt's height is fixed by an assumed volume for each oxide, which the added thickness mostly repeats.", "zero_of_the_shifts": "The blank only adds HfO₂ to HfO₂, which should shift nothing, yet its vacuum step lies 0.26 ± 0.05 V from that of the stack with no layer, for an unknown cause. So the zero of these shifts is unsure by about that much, and those from the blank were mostly more negative than the measured ones. This layer's mean shift is negative from the blank and positive from the stack with no layer, so the calculation doesn't show which way it moves a threshold.", "cells": 127, "threshold_shift_V": {"mean": -0.186, "standard_error": 0.068}, "added_thickness_angstrom": {"mean": 2.04, "standard_error": 0.022}, "slab_gap_r2SCAN_plus_HSE06_opening_eV": {"mean": 5.022, "standard_error": 0.051}, "energy_per_cation_from_crystalline_oxide_eV": {"mean": 0.22, "standard_error": 0.03}, "single_cells_shifts_V": [0.4, -0.45, -0.59, -0.82, 0.07, 0.78, -0.11, -0.47, -0.31, -0.88, -1.61, 0.28, -1.0, -1.48, 0.44, 1.53, -1.27, -1.31, -1.13, -0.13, -1.68, 0.37, 0.28, -0.71, 0.21, 0.33, -0.89, -0.77, -1.55, -1.59, 0.94, -0.66, -0.72, 0.5, -0.33, 0.69, 0.84, -0.35, -0.46, -0.7, -0.03, 0.76, 0.38, -1.09, -1.67, 0.48, 1.26, -0.58, 0.14, -0.28, 0.11, 0.95, -1.86, -0.38, 0.72, 0.78, -0.25, -0.18, -0.01, -0.31, -0.42, 0.22, -0.53, 0.37, -0.68, -1.67, -0.49, -0.76, -0.16, 0.24, 0.57, 0.95, -0.62, -0.17, -0.23, -0.3, 1.01, -1.14, -1.01, -0.61, 0.1, -1.28, 0.52, 0.26, -0.24, -1.26, -1.16, 1.31, 0.05, -1.51, -0.85, -0.66, 0.3, 0.46, 0.19, 0.51, -1.34, 1.13, -0.51, 0.66, -0.97, -0.32, 1.38, 0.57, 0.76, 0.2, -0.12, -0.04, -0.74, 0.19, -0.36, 0.31, -0.67, -0.85, -1.4, -0.12, 0.74, 0.1, -0.04, -0.36, -0.04, 0.24, -0.1, 1.14, -0.11, 1.06, 0.14], "report": "Means over 127 cells, each ± its standard error. Of its oxygens, 51% also bind Si and 53% Hf. Its depths have a standard deviation of 2.1 Å.\nZr: effective coordination number 5.1, with Zr–O bonds of 2.07 Å. Of its oxygens, 39% also bind Si and 59% Hf. Its depths have a standard deviation of 1.6 Å.\nAgainst the stack with no layer, Si–O–Si bridges change by −2.9 ± 0.2 a cell, and oxygens on just one Si by +5.8 ± 0.3. Against the blank, whose HfO₂ itself opens about two bridges, they change by −0.8 ± 0.2 and +1.7 ± 0.4.\nThickness added to the stack with no layer: +2.04 ± 0.02 Å. The melt was held 2.09 Å taller, by an assumed 28.9 Å³ for each added cation with its oxygen, so this thickness mostly repeats an input.\nGap of the whole slab: 5.02 ± 0.05 eV, against 5.09 in the blank. It is r²SCAN's mean of 3.92 eV, plus the 1.11 eV that HSE06 adds in 4 of the cells.\nIn r²SCAN the highest filled state lies 95% on O, with 29% in the two unmelted outer layers. In r²SCAN the lowest empty state lies 41% on O, 35% on Hf, 21% on Zr, with 43% in the two unmelted outer layers. A state's shares are as our DFT code divides it among the atoms, and another division would give other shares.\nEnergy to take in a cation from MgO (space group 225, relaxed in r²SCAN in VASP) and ZrO₂ (space group 14, relaxed in r²SCAN in VASP): +0.22 ± 0.03 eV. It includes what the fast quench leaves in the glass.\nr²SCAN's root mean square force on the melted atoms was 0.17 eV/Å before it relaxed them. The largest force left in a cell has a median of 0.10 eV/Å, and is at most 1.34.", "run_times": ["melt and quench of 2 cells with the learned potential PET-MAD, 64 runs (164 atoms): 2,145 to 4,724 s each on 4 vCPUs (AMD EPYC, Intel Xeon).", "r²SCAN relaxation in our DFT code, 127 runs (164 atoms): 98 to 1,416 s each on 16 vCPUs (AMD EPYC, Intel Xeon).", "HSE06 single point in our DFT code, 4 runs (164 atoms): 370 to 740 s each on 16 vCPUs (AMD EPYC, Intel Xeon)."]}